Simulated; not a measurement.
{"formula": "Np2O2Se", "space_group": "P-3m1", "property": "relaxed structure and formation energy", "method": {"name": "r²SCAN", "program": "dft", "known_error": "On compounds of Pa to Cm in our tests, with or without rVV10, it missed over 50 measured formation enthalpies by 0.07 to 0.08 eV per atom and 147 volumes by 2.2% on average."}, "notes": ["A learned potential took the relaxation's first steps, and DFT finished it. No distortion of lower symmetry was looked for, except any that an order of spins or orbitals brings, so the crystal may be unstable against one.", "The values with spin–orbit coupling rest on a further run, with no atom moved and the spins started along c. All the others leave it out. With Pa to Cm we haven't tested the coupling's effect on the formation energy against measurement, and it can differ much between functionals and between programs.", "The hull is built from a list of measured and predicted phases of these elements, in the same method. Most of those were relaxed by a learned potential and then loosely by DFT, which in a few left the potential's cell as it was.", "In our tests the cohesive energies of Th to Cm missed by up to 1 eV per atom.", "The formation energy is relative to α-Np, O₂ molecules and trigonal Se.", "Our list of phases has no other structure of this formula, so none was compared.", "A partly filled 5f shell has several states in r²SCAN, and a calculation can end in one that is up to 0.1 eV per atom above the lowest, with another gap and another ranking of the magnetic orders.", "The moments on neptunium are the spins alone, without the orbital moment, which opposes the spin and is usually as large or larger. The real moments on neptunium, and their order, may be quite different, or they may vanish.", "Neptunium has no stable isotope, so this crystal is radioactive.", "Its gap is called direct or indirect in the zone of the magnetic cell, which is twice as large as the crystal's primitive cell and folds its bands. r²SCAN puts the filled 5f levels of neptunium too high and the empty ones too low, so the real gap may be much wider than r²SCAN's, as it was by 1.5 to 2 eV in our tests of three dioxides.", "With spin–orbit coupling a gap in r²SCAN is usually too narrow, so it needn't be nearer the real one than the gap without.", "r²SCAN can choose the wrong magnetic order, or give one to a crystal that really has none."], "caution": "Some of these results are doubtful; see the notes after them.", "structure": {"cell": {"a": 3.962, "c": 7.075}, "sites": [["Np", "2d", "1/3", "2/3", 0.2875], ["O", "2d", "1/3", "2/3", 0.6236], ["Se", "1a", 0, 0, 0]], "relaxed_in": "r²SCAN", "before_relaxation": {"source": "a calculated one from the Alexandria database", "left_out_as_compressed": true, "compared_with": "the relaxed cell, which is over 3% larger"}}, "values": {"formation_energy_eV_per_atom": -3.071, "energy_above_hull_meV_per_atom": 0, "cohesive_energy_eV_per_atom": 6.46, "band_gap_eV": 0.92, "gap_is_direct": false, "least_direct_gap_eV": 0.95, "density_g_per_cm3": 10.1, "volume_Å3_per_atom": 19.24, "magnetic_order": "antiferromagnetic", "kind_of_order_is_decided_in_this_method": false, "net_moment_μB_per_formula_unit": 0.0, "formation_energy_with_spin_orbit_eV_per_atom": -2.998, "band_gap_with_spin_orbit_eV": 0.68, "dimensions_of_bonding": 3, "is_polar": false, "nearest_neighbours_Å": {"Np–O": 2.37, "Np–Se": 3.06}, "neighbours": {"Np": "4 O (3 at 2.37 and 1 at 2.38 Å) and 3 Se at 3.06 Å", "O": "4 Np (3 at 2.37 and 1 at 2.38 Å)", "Se": "6 Np at 3.06 Å"}, "shortest_distances_of_other_pairs_Å": {"Np–Np": 3.78}, "lowest_mixture_of_other_formulas": [{"formula": "Np13O24", "space_group": "P1", "share_of_atoms": 0.617, "formation_energy_eV_per_atom": -3.628, "structure_is_by_analogy": true}, {"formula": "NpSe", "space_group": "Fm-3m", "share_of_atoms": 0.3, "formation_energy_eV_per_atom": -1.807, "structure_is_from": "the Materials Project"}, {"formula": "Np2Se3", "space_group": "Pnma", "share_of_atoms": 0.083, "formation_energy_eV_per_atom": -1.964, "structure_is_by_analogy": true}], "energy_above_that_mixture_meV_per_atom": -128}, "notes_on_the_results": {"notes": ["Through its 4 O and 3 Se, Np shares edges with 12 Np, and corners with 3 Np.", "The relaxed crystal is itself among the listed phases, one built by analogy with a form of Np₂O₂S.", "In its magnetic order, a distortion strains the crystal by up to 0.4% and shifts atoms by up to 0.02 Å, which is averaged out in the structure that is given. Before that averaging, Np has 4 O (2 at 2.36, 1 at 2.38 and 1 at 2.40 Å).", "Its orders lie further apart than couplings of spins could put them, mostly by their fillings of the 5f orbitals, so the order is in doubt."]}, "run_times": {"relaxation_and_ground_state": ["The learned potential PET-OMat, first guess at the structure, which DFT may not use (5 atoms): 7 s on 4 vCPUs (AMD EPYC).", "r²SCAN single point, 13 runs (spin-polarised): from 11 s (5 atoms, 243 k-points, light settings) to 11 min (10 atoms, 144 k-points, light settings) on 4 vCPUs, summing to 42 min.", "r²SCAN single point (10 atoms, 192 k-points, spin-polarised): 84 s on 16 vCPUs (AMD EPYC).", "r²SCAN relaxation, 2 runs (spin-polarised, 7 steps): 75 s (5 atoms, 450 k-points) and 5.7 min (10 atoms, 90 k-points) on 16 vCPUs (Intel Xeon).", "r²SCAN relaxation, with its SCF unconverged (10 atoms, 90 k-points, spin-polarised): 22 s on 16 vCPUs (AMD EPYC).", "r²SCAN single point with band energies, 3 runs (10 atoms, 192 k-points, spin-polarised): from 70 s (bands at 15 k-points) to 83 s (bands at 193 k-points) on 16 vCPUs (AMD EPYC), summing to 3.8 min.", "r²SCAN single point with band energies (10 atoms, 60 k-points, bands at 15 k-points, spin-polarised): 4.8 min on 4 vCPUs (Intel Xeon).", "r²SCAN+SOC single point with band energies, 2 runs (10 atoms, 60 k-points): 7.3 min (with a search for the band edges over many further k-points) and 12 min (bands at 15 k-points) on 16 vCPUs.", "Together these used 12 vCPU-hours."]}}